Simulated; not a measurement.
{"material": "amorphous Si₁O₀.₄₄N₁.₀₄ on InGaAs₂", "family": "amorphous insulators on silicon, germanium and other cubic channels", "design": {"channel": "InGaAs2", "host": "Si", "guest": null, "share": 0.5, "nitrogen": 0.7}, "what": "one periodic stack of amorphous Si₁O₀.₄₄N₁.₀₄ and InGaAs₂(001), with two interfaces", "formula": "Ga24In24As40N82O35Si73", "method": "A stack is periodic, with two abrupt interfaces on InGaAs₂(001), and has no native oxide, interlayer, hydrogen or fixed charge. Both of the channel's faces end in Ga and In. The insulator has just enough extra anions to take the electrons of the faces' cut bonds. The channel is an unstrained, ordered cell of eight atoms, and not a random alloy. The insulator was melted and quenched between the faces by the learned potential PET-MAD, with every mass set to 25 u, under restraints that keep the channel whole, its back bonds free of anions, the anions apart and the film unpolarised. Then r²SCAN relaxed it for up to about eight steps at one k-point, with the channel's inner planes held, and lined up the two sides by the potentials at their atoms. The insulator's edges are medians over 5 cells of the glass alone, which PET-MAD quenched and r²SCAN relaxed. They are from PBE0 with 1/ε∞ of exact exchange, in one snapshot of PET-MAD's zero-point and 300 K vibrations. The channel's edges are HSE06's at r²SCAN's lattice, with the valence edge raised as spin–orbit coupling raises r²SCAN's. The code is our DFT code, but for the channel's lattice and spin–orbit shift and the glass's ε∞, which are VASP's.", "check_against_measurements": {"summary": "This method failed its check, against internal photoemission from one group on 12 channels and photoemission from seven groups on silicon. Between channels, a change in the insulator's conduction edge over the channel's valence edge was 0.68 eV off (root mean square), where 0.5 was allowed and predicting no change gives 0.70. A change of insulator was 0.69 eV off for electrons, against 0.64, and 0.87 for holes, against 0.92. Without silica, both were about twice as far off as predicting no change. Against internal photoemission, the conduction edges of insulators other than silica lay 0.5 eV too low on silicon, on average, and 0.5 eV too high on germanium. Barriers for holes were 0.7 eV too high on average, and Al₂O₃'s and HfO₂'s on silicon 0.9 to 2.3 eV too high. Nine of the alloy channels weren't compared, SiGe among them. The channel's gap, which the barrier for electrons subtracts, is unchecked, as are the density, the permittivity and the bonds.", "properties": {}}, "caveats": ["The potential feels no long-range field, and it sets where the ions near the interface end up, and so the interface's dipole. Melting eight pairs again in r²SCAN moved their mean barriers by up to 0.7 eV, and the standard errors leave that out.", "A stack has a gap if r²SCAN gives it over 0.3 eV at its one k-point. The others are averaged in, and the mean is unsound if they are the majority.", "By our own rule, a cell is partly crystallised if its cations' strongest Bragg peak is over half a perfect crystal's. Glassy ones have 0.15 to 0.4 of it, and some lie between.", "The hybrid's gaps of these glasses can miss those of real films by about 2 eV either way. Silica's is 9.9 eV against a measured 8.9 (Afanas'ev and Stesmans, 2000)."], "this_stack": {"electron_barrier_ev": null, "hole_barrier_ev": null, "r2scan_gap_at_one_k_point_ev": 0.042}, "mean_of_all_stacks": {"electron_barrier_ev": null, "hole_barrier_ev": null, "percent_with_a_gap": 20.0}, "partly_crystallised": false, "strongest_bragg_peak_of_the_cations": 0.124, "mean_atom_of_the_channel_faces": {"bonds_to_insulator_anions": 1.75, "bonds_to_insulator_cations": 0.188, "bonds_along_the_face": 0.125, "share_with_under_four_bonds": 0.188}, "largest_force_left_ev_angstrom": 0.087, "quench_ps": 13.8, "structure_from_learned_potential": {"lattice_angstrom": [[11.782, 0.0, 0.0], [0.0, 11.782, 0.0], [0.0, 0.0, 33.171]], "sites_fractional": [["Ga", 0.05, 0.0118, 0.4519], ["In", 0.2484, 0.2485, 0.459], ["Ga", 0.0024, 0.47, 0.4444], ["In", 0.2782, 0.7857, 0.4359], ["Ga", 0.4729, 0.9804, 0.4424], ["In", 0.7663, 0.2396, 0.433], ["Ga", 0.5302, 0.506, 0.4439], ["In", 0.7122, 0.7298, 0.4426], ["As", 0.1274, 0.3618, 0.4017], ["As", 0.3886, 0.1423, 0.4046], ["As", 0.1155, 0.8778, 0.3978], ["As", 0.3958, 0.6252, 0.4021], ["As", 0.6285, 0.378, 0.3971], ["As", 0.9133, 0.112, 0.3996], ["As", 0.5998, 0.868, 0.3958], ["As", 0.8843, 0.6198, 0.4051], ["Ga", 0.0058, 0.2492, 0.3548], ["In", 0.2585, 0.0114, 0.3567], ["Ga", 0.9949, 0.7474, 0.3563], ["In", 0.2519, 0.5003, 0.3571], ["Ga", 0.5004, 0.2538, 0.3556], ["In", 0.7528, 0.9976, 0.3571], ["Ga", 0.4963, 0.7469, 0.3517], ["In", 0.7589, 0.5069, 0.354], ["As", 0.1151, 0.125, 0.3108], ["As", 0.385, 0.375, 0.3108], ["As", 0.1151, 0.625, 0.3108], ["As", 0.385, 0.875, 0.3108], ["As", 0.6151, 0.125, 0.3108], ["As", 0.885, 0.375, 0.3108], ["As", 0.6151, 0.625, 0.3108], ["As", 0.885, 0.875, 0.3108], ["Ga", 0.0, 0.0, 0.2664], ["In", 0.25, 0.25, 0.2664], ["Ga", 0.0, 0.5, 0.2664], ["In", 0.25, 0.75, 0.2664], ["Ga", 0.5, 0.0, 0.2664], ["In", 0.75, 0.25, 0.2664], ["Ga", 0.5, 0.5, 0.2664], ["In", 0.75, 0.75, 0.2664], ["As", 0.1151, 0.375, 0.222], ["As", 0.385, 0.125, 0.222], ["As", 0.1151, 0.875, 0.222], ["As", 0.385, 0.625, 0.222], ["As", 0.6151, 0.375, 0.222], ["As", 0.885, 0.125, 0.222], ["As", 0.6151, 0.875, 0.222], ["As", 0.885, 0.625, 0.222], ["Ga", 0.0, 0.25, 0.1776], ["In", 0.25, 0.0, 0.1776], ["Ga", 0.0, 0.75, 0.1776], ["In", 0.25, 0.5, 0.1776], ["Ga", 0.5, 0.25, 0.1776], ["In", 0.75, 0.0, 0.1776], ["Ga", 0.5, 0.75, 0.1776], ["In", 0.75, 0.5, 0.1776], ["As", 0.1151, 0.125, 0.1332], ["As", 0.385, 0.375, 0.1332], ["As", 0.1151, 0.625, 0.1332], ["As", 0.385, 0.875, 0.1332], ["As", 0.6151, 0.125, 0.1332], ["As", 0.885, 0.375, 0.1332], ["As", 0.6151, 0.625, 0.1332], ["As", 0.885, 0.875, 0.1332], ["Ga", 0.004, 0.9965, 0.0907], ["In", 0.2481, 0.2534, 0.0911], ["Ga", 0.9962, 0.5033, 0.0885], ["In", 0.2529, 0.749, 0.0864], ["Ga", 0.5072, 0.9922, 0.0892], ["In", 0.7441, 0.2566, 0.0866], ["Ga", 0.5019, 0.5028, 0.0885], ["In", 0.7448, 0.7522, 0.0857], ["As", 0.1172, 0.3839, 0.0472], ["As", 0.3786, 0.1126, 0.0539], ["As", 0.1295, 0.896, 0.044], ["As", 0.3825, 0.6128, 0.0424], ["As", 0.6213, 0.3971, 0.0408], ["As", 0.8856, 0.1202, 0.0483], ["As", 0.6072, 0.8703, 0.0369], ["As", 0.8782, 0.6227, 0.0387], ["Ga", 0.0178, 0.2385, 0.0081], ["In", 0.1997, 0.1048, 0.9992], ["Ga", 0.03, 0.7424, 0.0108], ["In", 0.2789, 0.4523, 0.9971], ["Ga", 0.484, 0.2544, 0.0165], ["In", 0.7918, 0.9635, 0.0035], ["Ga", 0.4649, 0.7375, 0.9885], ["In", 0.7199, 0.548, 0.9804], ["N", 0.0573, 0.7106, 0.811], ["Si", 0.5039, 0.6686, 0.8308], ["O", 0.1585, 0.4782, 0.5726], ["O", 0.9118, 0.698, 0.4959], ["N", 0.8616, 0.9139, 0.6981], ["N", 0.2521, 0.3659, 0.5082], ["Si", 0.075, 0.1517, 0.5391], ["Si", 0.9856, 0.2086, 0.8775], ["N", 0.7364, 0.015, 0.539], ["N", 0.6752, 0.7163, 0.6189], ["Si", 0.6956, 0.9804, 0.4899], ["N", 0.4079, 0.5547, 0.5345], ["N", 0.9079, 0.3526, 0.6182], ["Si", 0.977, 0.7768, 0.584], ["N", 0.2442, 0.5584, 0.8101], ["N", 0.4822, 0.6947, 0.8826], ["N", 0.2712, 0.9366, 0.6202], ["O", 0.1645, 0.1416, 0.7789], ["Si", 0.853, 0.0149, 0.9217], ["Si", 0.2936, 0.9363, 0.9357], ["N", 0.0106, 0.1977, 0.7016], ["Si", 0.3626, 0.0272, 0.8542], ["O", 0.6804, 0.365, 0.5882], ["Si", 0.6779, 0.5681, 0.6085], ["N", 0.5095, 0.5399, 0.8065], ["N", 0.6295, 0.2217, 0.8949], ["N", 0.5988, 0.1036, 0.6491], ["N", 0.2023, 0.3256, 0.8359], ["N", 0.0961, 0.6904, 0.7184], ["Si", 0.3653, 0.8568, 0.7864], ["N", 0.5884, 0.6644, 0.9606], ["N", 0.8535, 0.4873, 0.5233], ["N", 0.8168, 0.4846, 0.9262], ["Si", 0.2344, 0.3907, 0.7357], ["Si", 0.5707, 0.7946, 0.5996], ["Si", 0.9057, 0.3444, 0.5132], ["N", 0.0052, 0.8392, 0.8818], ["Si", 0.7429, 0.0926, 0.6405], ["N", 0.8153, 0.5654, 0.6254], ["N", 0.9543, 0.5173, 0.6893], ["Si", 0.6013, 0.4559, 0.6873], ["Si", 0.2818, 0.0118, 0.5024], ["N", 0.288, 0.939, 0.5465], ["Si", 0.911, 0.9177, 0.6515], ["N", 0.3224, 0.0656, 0.955], ["Si", 0.804, 0.7004, 0.6442], ["Si", 0.7538, 0.9977, 0.8426], ["N", 0.8345, 0.6192, 0.8477], ["Si", 0.2015, 0.5733, 0.6055], ["N", 0.4194, 0.9801, 0.684], ["N", 0.0878, 0.8654, 0.5808], ["Si", 0.4921, 0.2325, 0.8748], ["Si", 0.0959, 0.5685, 0.6894], ["N", 0.629, 0.7425, 0.8182], ["O", 0.5699, 0.0912, 0.7309], ["N", 0.7742, 0.8657, 0.4772], ["N", 0.8168, 0.2578, 0.5383], ["Si", 0.3498, 0.5664, 0.6799], ["N", 0.7747, 0.1455, 0.832], ["Si", 0.7449, 0.2583, 0.8652], ["Si", 0.1156, 0.2604, 0.7995], ["N", 0.735, 0.8745, 0.756], ["N", 0.5315, 0.1808, 0.9662], ["O", 0.7745, 0.1733, 0.6038], ["Si", 0.7057, 0.3542, 0.7412], ["Si", 0.3793, 0.6297, 0.58], ["N", 0.621, 0.6015, 0.4852], ["N", 0.4959, 0.8787, 0.7638], ["N", 0.6122, 0.8938, 0.6877], ["N", 0.1489, 0.0958, 0.4927], ["Si", 0.2284, 0.7016, 0.944], ["Si", 0.1332, 0.415, 0.5286], ["N", 0.3706, 0.7535, 0.8249], ["N", 0.2532, 0.7845, 0.7658], ["N", 0.2223, 0.4948, 0.6995], ["Si", 0.1434, 0.1814, 0.6984], ["N", 0.9665, 0.0713, 0.894], ["N", 0.4909, 0.7183, 0.5674], ["N", 0.7287, 0.4847, 0.7167], ["O", 0.3955, 0.1279, 0.5872], ["Si", 0.9496, 0.5964, 0.8159], ["O", 0.1058, 0.5913, 0.6397], ["N", 0.975, 0.8595, 0.7696], ["N", 0.5916, 0.1885, 0.5439], ["N", 0.5251, 0.92, 0.605], ["O", 0.9896, 0.6513, 0.5648], ["Si", 0.626, 0.863, 0.7893], ["Si", 0.2912, 0.0404, 0.5849], ["N", 0.0625, 0.515, 0.4984], ["N", 0.8078, 0.9734, 0.6202], ["N", 0.3413, 0.5491, 0.6236], ["Si", 0.2331, 0.2415, 0.8766], ["O", 0.5979, 0.5031, 0.6411], ["O", 0.2034, 0.89, 0.6988], ["N", 0.9672, 0.0648, 0.5621], ["N", 0.2489, 0.6975, 0.5793], ["Si", 0.5933, 0.331, 0.5508], ["N", 0.4761, 0.5088, 0.7079], ["O", 0.4717, 0.1095, 0.8531], ["Si", 0.8064, 0.2982, 0.5896], ["Si", 0.7339, 0.8383, 0.7066], ["O", 0.5618, 0.9543, 0.4865], ["N", 0.1459, 0.9393, 0.9266], ["N", 0.7821, 0.7007, 0.6951], ["O", 0.7481, 0.9905, 0.8909], ["O", 0.2155, 0.0914, 0.6738], ["Si", 0.5362, 0.9728, 0.6504], ["O", 0.8993, 0.3456, 0.4637], ["Si", 0.538, 0.6216, 0.5319], ["N", 0.4474, 0.3335, 0.5511], ["O", 0.1068, 0.2484, 0.8995], ["O", 0.6384, 0.5566, 0.8863], ["N", 0.3296, 0.805, 0.9607], ["Si", 0.9877, 0.85, 0.8261], ["N", 0.8651, 0.2746, 0.8947], ["Si", 0.894, 0.8347, 0.5007], ["Si", 0.1562, 0.4535, 0.815], ["N", 0.3269, 0.9363, 0.4623], ["N", 0.7196, 0.12, 0.4751], ["N", 0.3663, 0.252, 0.9025], ["N", 0.8334, 0.869, 0.8326], ["N", 0.3297, 0.7021, 0.6886], ["Si", 0.4754, 0.4641, 0.7597], ["N", 0.6232, 0.312, 0.6984], ["Si", 0.0666, 0.0085, 0.5953], ["N", 0.8218, 0.2766, 0.7556], ["O", 0.9567, 0.3278, 0.9687], ["N", 0.9192, 0.7806, 0.6308], ["Si", 0.72, 0.1545, 0.5248], ["Si", 0.6593, 0.194, 0.9449], ["N", 0.2363, 0.1042, 0.8584], ["N", 0.0391, 0.2981, 0.5307], ["Si", 0.868, 0.1839, 0.7949], ["Si", 0.7555, 0.749, 0.8484], ["Si", 0.01, 0.7256, 0.7581], ["Si", 0.8427, 0.9909, 0.5696], ["Si", 0.8511, 0.3487, 0.9394], ["O", 0.2458, 0.7193, 0.894], ["O", 0.2598, 0.5737, 0.9541], ["N", 0.5936, 0.3769, 0.7727], ["N", 0.0843, 0.963, 0.8301], ["Si", 0.2233, 0.6918, 0.8051], ["N", 0.3656, 0.9191, 0.8889], ["O", 0.37, 0.1258, 0.51], ["Si", 0.5188, 0.9612, 0.7217], ["Si", 0.5913, 0.4198, 0.8218], ["O", 0.0237, 0.488, 0.8304], ["Si", 0.9009, 0.4664, 0.6447], ["O", 0.4377, 0.4112, 0.4713], ["O", 0.6347, 0.9698, 0.8207], ["Si", 0.6014, 0.6746, 0.9102], ["N", 0.989, 0.2243, 0.8232], ["O", 0.2376, 0.2713, 0.7109], ["N", 0.7242, 0.3961, 0.8456], ["Si", 0.0736, 0.9721, 0.8823], ["Si", 0.3647, 0.7765, 0.8781], ["N", 0.3418, 0.2876, 0.9875], ["O", 0.8805, 0.8489, 0.5534], ["Si", 0.7675, 0.5102, 0.878], ["N", 0.1629, 0.1115, 0.5801], ["Si", 0.2309, 0.841, 0.5812], ["Si", 0.8387, 0.5792, 0.7199], ["Si", 0.2286, 0.7616, 0.7151], ["O", 0.7349, 0.3003, 0.9626], ["Si", 0.3828, 0.4194, 0.5162], ["Si", 0.389, 0.1944, 0.9507], ["O", 0.0017, 0.9074, 0.4891], ["Si", 0.1913, 0.0432, 0.8126], ["N", 0.6491, 0.5643, 0.5585], ["N", 0.909, 0.6164, 0.7643], ["O", 0.0233, 0.994, 0.6418], ["O", 0.6476, 0.389, 0.5094], ["Si", 0.7115, 0.5095, 0.517], ["Si", 0.6284, 0.1688, 0.6946], ["Si", 0.8711, 0.9387, 0.7495], ["N", 0.7753, 0.1423, 0.6874], ["N", 0.3219, 0.9808, 0.8065], ["N", 0.0861, 0.73, 0.9581], ["N", 0.8874, 0.0775, 0.7604], ["N", 0.9057, 0.9119, 0.9537], ["Si", 0.0266, 0.8414, 0.9326], ["O", 0.7634, 0.0914, 0.9527], ["O", 0.3544, 0.3984, 0.7605], ["Si", 0.4476, 0.1848, 0.5466], ["N", 0.1242, 0.3793, 0.7693], ["Si", 0.2809, 0.9691, 0.6704], ["Si", 0.8819, 0.1754, 0.7199], ["O", 0.5, 0.3379, 0.8444], ["O", 0.7065, 0.7575, 0.8949], ["Si", 0.9585, 0.5898, 0.5216]]}, "structure_after_r2scan": {"lattice_angstrom": [[11.782, 0.0, 0.0], [0.0, 11.782, 0.0], [0.0, 0.0, 33.171]], "sites_fractional": [["Ga", 0.0487, 0.0094, 0.4512], ["In", 0.2439, 0.2455, 0.4584], ["Ga", 0.9982, 0.4685, 0.4437], ["In", 0.2758, 0.7809, 0.4366], ["Ga", 0.4706, 0.979, 0.442], ["In", 0.7649, 0.2363, 0.4319], ["Ga", 0.527, 0.5029, 0.4435], ["In", 0.7089, 0.7265, 0.4418], ["As", 0.1241, 0.3593, 0.4013], ["As", 0.3866, 0.1417, 0.4044], ["As", 0.1151, 0.8746, 0.3973], ["As", 0.395, 0.624, 0.4016], ["As", 0.6262, 0.3752, 0.3972], ["As", 0.9126, 0.1088, 0.3987], ["As", 0.5973, 0.8662, 0.395], ["As", 0.883, 0.6194, 0.4047], ["Ga", 0.0035, 0.2484, 0.3544], ["In", 0.2575, 0.0098, 0.3569], ["Ga", 0.9943, 0.7466, 0.3559], ["In", 0.2502, 0.4984, 0.3575], ["Ga", 0.4994, 0.2527, 0.3554], ["In", 0.7509, 0.9956, 0.3573], ["Ga", 0.4943, 0.7448, 0.3513], ["In", 0.757, 0.5047, 0.3543], ["As", 0.1151, 0.125, 0.3108], ["As", 0.385, 0.375, 0.3108], ["As", 0.1151, 0.625, 0.3108], ["As", 0.385, 0.875, 0.3108], ["As", 0.6151, 0.125, 0.3108], ["As", 0.885, 0.375, 0.3108], ["As", 0.6151, 0.625, 0.3108], ["As", 0.885, 0.875, 0.3108], ["Ga", 0.0, 0.0, 0.2664], ["In", 0.25, 0.25, 0.2664], ["Ga", 0.0, 0.5, 0.2664], ["In", 0.25, 0.75, 0.2664], ["Ga", 0.5, 0.0, 0.2664], ["In", 0.75, 0.25, 0.2664], ["Ga", 0.5, 0.5, 0.2664], ["In", 0.75, 0.75, 0.2664], ["As", 0.1151, 0.375, 0.222], ["As", 0.385, 0.125, 0.222], ["As", 0.1151, 0.875, 0.222], ["As", 0.385, 0.625, 0.222], ["As", 0.6151, 0.375, 0.222], ["As", 0.885, 0.125, 0.222], ["As", 0.6151, 0.875, 0.222], ["As", 0.885, 0.625, 0.222], ["Ga", 0.0, 0.25, 0.1776], ["In", 0.25, 0.0, 0.1776], ["Ga", 0.0, 0.75, 0.1776], ["In", 0.25, 0.5, 0.1776], ["Ga", 0.5, 0.25, 0.1776], ["In", 0.75, 0.0, 0.1776], ["Ga", 0.5, 0.75, 0.1776], ["In", 0.75, 0.5, 0.1776], ["As", 0.1151, 0.125, 0.1332], ["As", 0.385, 0.375, 0.1332], ["As", 0.1151, 0.625, 0.1332], ["As", 0.385, 0.875, 0.1332], ["As", 0.6151, 0.125, 0.1332], ["As", 0.885, 0.375, 0.1332], ["As", 0.6151, 0.625, 0.1332], ["As", 0.885, 0.875, 0.1332], ["Ga", 0.9994, 1.0, 0.0905], ["In", 0.2423, 0.2589, 0.092], ["Ga", 0.9898, 0.5078, 0.0885], ["In", 0.2488, 0.7528, 0.0864], ["Ga", 0.5074, 0.9909, 0.0894], ["In", 0.7414, 0.2599, 0.0864], ["Ga", 0.4995, 0.5053, 0.088], ["In", 0.7434, 0.7535, 0.0854], ["As", 0.1113, 0.3866, 0.0469], ["As", 0.3793, 0.1187, 0.0562], ["As", 0.1233, 0.8982, 0.0433], ["As", 0.3759, 0.615, 0.0425], ["As", 0.6161, 0.3983, 0.0397], ["As", 0.8797, 0.1203, 0.0467], ["As", 0.6006, 0.8683, 0.0366], ["As", 0.8715, 0.6216, 0.0373], ["Ga", 0.0066, 0.245, 0.0082], ["In", 0.2, 0.1076, 0.0039], ["Ga", 0.0224, 0.743, 0.0107], ["In", 0.2719, 0.4551, 0.9969], ["Ga", 0.4773, 0.2576, 0.0151], ["In", 0.7809, 0.9636, 0.0022], ["Ga", 0.4518, 0.7352, 0.9866], ["In", 0.7068, 0.5478, 0.9792], ["N", 0.0469, 0.7107, 0.8095], ["Si", 0.493, 0.6684, 0.83], ["O", 0.1529, 0.4758, 0.5713], ["O", 0.9099, 0.6957, 0.4945], ["N", 0.8513, 0.9133, 0.6965], ["N", 0.2468, 0.3622, 0.5073], ["Si", 0.0696, 0.1489, 0.5381], ["Si", 0.9743, 0.213, 0.8761], ["N", 0.7335, 0.0122, 0.5368], ["N", 0.6689, 0.715, 0.6166], ["Si", 0.6937, 0.9761, 0.488], ["N", 0.4027, 0.5524, 0.5327], ["N", 0.9049, 0.3536, 0.6145], ["Si", 0.9714, 0.7742, 0.5828], ["N", 0.2346, 0.558, 0.8078], ["N", 0.4711, 0.6966, 0.8818], ["N", 0.2649, 0.9344, 0.6185], ["O", 0.1544, 0.1419, 0.7781], ["Si", 0.8427, 0.0187, 0.9205], ["Si", 0.2827, 0.9366, 0.9348], ["N", 0.0009, 0.1962, 0.6996], ["Si", 0.35, 0.0274, 0.8534], ["O", 0.6758, 0.3622, 0.5861], ["Si", 0.6707, 0.5661, 0.6071], ["N", 0.4974, 0.5402, 0.8054], ["N", 0.6181, 0.2219, 0.8937], ["N", 0.5925, 0.1014, 0.6473], ["N", 0.1918, 0.3258, 0.8343], ["N", 0.0857, 0.6911, 0.7162], ["Si", 0.3549, 0.8567, 0.7852], ["N", 0.5772, 0.6654, 0.9594], ["N", 0.8482, 0.4853, 0.5213], ["N", 0.8032, 0.4866, 0.9253], ["Si", 0.2247, 0.3897, 0.7338], ["Si", 0.5635, 0.7931, 0.5981], ["Si", 0.9014, 0.3422, 0.5116], ["N", 0.991, 0.8424, 0.8806], ["Si", 0.7366, 0.0917, 0.6389], ["N", 0.8075, 0.5632, 0.6239], ["N", 0.9459, 0.5168, 0.6874], ["Si", 0.5921, 0.4561, 0.6859], ["Si", 0.2782, 0.0099, 0.5008], ["N", 0.2829, 0.937, 0.5448], ["Si", 0.903, 0.9158, 0.65], ["N", 0.3082, 0.0671, 0.955], ["Si", 0.7969, 0.6985, 0.6424], ["Si", 0.7433, 0.0002, 0.8416], ["N", 0.8243, 0.6192, 0.8463], ["Si", 0.1944, 0.5724, 0.6038], ["N", 0.411, 0.9791, 0.6823], ["N", 0.0821, 0.8622, 0.5794], ["Si", 0.4809, 0.2324, 0.8735], ["Si", 0.0872, 0.568, 0.6876], ["N", 0.6182, 0.7428, 0.8171], ["O", 0.5621, 0.0903, 0.7291], ["N", 0.7742, 0.8632, 0.475], ["N", 0.8114, 0.2552, 0.536], ["Si", 0.3407, 0.5657, 0.6783], ["N", 0.7645, 0.1468, 0.8309], ["Si", 0.7334, 0.26, 0.8641], ["Si", 0.1048, 0.2608, 0.7979], ["N", 0.7255, 0.8745, 0.7548], ["N", 0.52, 0.1817, 0.965], ["O", 0.772, 0.1714, 0.6023], ["Si", 0.6953, 0.3543, 0.7397], ["Si", 0.3726, 0.6276, 0.578], ["N", 0.6165, 0.5994, 0.484], ["N", 0.4856, 0.8789, 0.7627], ["N", 0.6021, 0.8909, 0.6865], ["N", 0.1459, 0.0946, 0.4916], ["Si", 0.2167, 0.7035, 0.9431], ["Si", 0.128, 0.4118, 0.5277], ["N", 0.3596, 0.7539, 0.824], ["N", 0.2449, 0.7828, 0.7638], ["N", 0.2132, 0.4944, 0.6979], ["Si", 0.1338, 0.1812, 0.6952], ["N", 0.9561, 0.0752, 0.8929], ["N", 0.4853, 0.7154, 0.5658], ["N", 0.7197, 0.4836, 0.7147], ["O", 0.3909, 0.1255, 0.5853], ["Si", 0.9392, 0.5962, 0.8142], ["O", 0.0982, 0.5903, 0.6378], ["N", 0.9639, 0.8587, 0.7678], ["N", 0.5877, 0.1853, 0.5422], ["N", 0.5165, 0.9179, 0.6036], ["O", 0.9838, 0.6483, 0.5638], ["Si", 0.6157, 0.863, 0.788], ["Si", 0.2862, 0.0384, 0.5834], ["N", 0.0579, 0.5119, 0.4974], ["N", 0.8006, 0.9717, 0.6187], ["N", 0.3339, 0.5495, 0.6221], ["Si", 0.221, 0.2431, 0.8752], ["O", 0.5896, 0.5017, 0.6394], ["O", 0.1947, 0.8918, 0.6976], ["N", 0.9622, 0.0615, 0.5603], ["N", 0.2423, 0.6953, 0.577], ["Si", 0.5893, 0.328, 0.5488], ["N", 0.4669, 0.5106, 0.7065], ["O", 0.4589, 0.1095, 0.8521], ["Si", 0.8021, 0.2958, 0.5874], ["Si", 0.7243, 0.8363, 0.7054], ["O", 0.5608, 0.9451, 0.4848], ["N", 0.1356, 0.9369, 0.9232], ["N", 0.7736, 0.6995, 0.6933], ["O", 0.7383, 0.9924, 0.8899], ["O", 0.2067, 0.0912, 0.6708], ["Si", 0.5286, 0.9709, 0.6489], ["O", 0.8955, 0.3435, 0.462], ["Si", 0.5331, 0.6182, 0.5306], ["N", 0.4437, 0.3307, 0.5486], ["O", 0.0952, 0.2522, 0.8983], ["O", 0.6271, 0.5596, 0.8845], ["N", 0.3165, 0.807, 0.9602], ["Si", 0.9783, 0.85, 0.823], ["N", 0.8536, 0.2773, 0.8939], ["Si", 0.8927, 0.8323, 0.4993], ["Si", 0.1461, 0.4535, 0.813], ["N", 0.3237, 0.9353, 0.4606], ["N", 0.7129, 0.1161, 0.4729], ["N", 0.3545, 0.2521, 0.9013], ["N", 0.8251, 0.8692, 0.8323], ["N", 0.3176, 0.7018, 0.6863], ["Si", 0.4649, 0.4643, 0.758], ["N", 0.6119, 0.3118, 0.6971], ["Si", 0.0615, 0.0054, 0.5939], ["N", 0.8111, 0.2762, 0.7541], ["O", 0.9437, 0.3318, 0.9688], ["N", 0.9122, 0.7788, 0.6294], ["Si", 0.7151, 0.1513, 0.5226], ["Si", 0.6482, 0.1951, 0.9436], ["N", 0.2229, 0.1041, 0.8577], ["N", 0.0342, 0.2949, 0.529], ["Si", 0.8573, 0.1847, 0.7935], ["Si", 0.7444, 0.7477, 0.8472], ["Si", 0.9996, 0.7247, 0.7562], ["Si", 0.8373, 0.9893, 0.5683], ["Si", 0.8389, 0.3514, 0.9386], ["O", 0.235, 0.7193, 0.8932], ["O", 0.2505, 0.5767, 0.9542], ["N", 0.5837, 0.3783, 0.7713], ["N", 0.0733, 0.9625, 0.8286], ["Si", 0.2134, 0.691, 0.8029], ["N", 0.3541, 0.9196, 0.8882], ["O", 0.3674, 0.1235, 0.5081], ["Si", 0.5099, 0.9606, 0.7202], ["Si", 0.5792, 0.42, 0.8204], ["O", 0.014, 0.4886, 0.8287], ["Si", 0.8957, 0.465, 0.6423], ["O", 0.4294, 0.41, 0.4692], ["O", 0.6255, 0.9693, 0.8195], ["Si", 0.5907, 0.6765, 0.909], ["N", 0.9781, 0.2256, 0.8221], ["O", 0.2276, 0.2705, 0.7086], ["N", 0.7117, 0.3973, 0.8446], ["Si", 0.0618, 0.9775, 0.8802], ["Si", 0.3531, 0.777, 0.8769], ["N", 0.3325, 0.29, 0.9868], ["O", 0.8757, 0.8462, 0.5518], ["Si", 0.7558, 0.5111, 0.8767], ["N", 0.1576, 0.1086, 0.5787], ["Si", 0.225, 0.8391, 0.5793], ["Si", 0.8301, 0.5778, 0.7179], ["Si", 0.218, 0.7624, 0.7132], ["O", 0.7229, 0.3013, 0.9613], ["Si", 0.377, 0.4169, 0.5146], ["Si", 0.3774, 0.197, 0.9495], ["O", 0.0022, 0.9026, 0.4877], ["Si", 0.1805, 0.0436, 0.8115], ["N", 0.6436, 0.5607, 0.557], ["N", 0.8997, 0.6151, 0.7628], ["O", 0.0162, 0.9904, 0.6401], ["O", 0.6428, 0.3863, 0.5072], ["Si", 0.7064, 0.5068, 0.5156], ["Si", 0.6196, 0.1683, 0.6927], ["Si", 0.8613, 0.9395, 0.7476], ["N", 0.7666, 0.1442, 0.6857], ["N", 0.3101, 0.9797, 0.8058], ["N", 0.0747, 0.7326, 0.9572], ["N", 0.878, 0.0779, 0.7591], ["N", 0.896, 0.9153, 0.9524], ["Si", 0.0147, 0.8435, 0.9318], ["O", 0.7532, 0.0932, 0.952], ["O", 0.3452, 0.3964, 0.7583], ["Si", 0.4441, 0.1823, 0.5449], ["N", 0.1146, 0.3788, 0.7675], ["Si", 0.2727, 0.9685, 0.6686], ["Si", 0.8727, 0.1758, 0.7184], ["O", 0.4888, 0.3367, 0.8428], ["O", 0.6963, 0.7588, 0.8937], ["Si", 0.9539, 0.5873, 0.5205]]}, "definitions": "The barrier for holes is the channel's valence edge less the insulator's, and that for electrons is the insulator's conduction edge less the channel's. By our own rule, the glass's valence edge passes over one filled level for every 20 anions, which in oxides usually puts it 0.2 to 0.7 eV under the highest, and with nitrogen can put it further. Its conduction edge passes over up to as many empty levels that are spread over fewer than ten atoms.", "notes_on_the_results": {"why_null": "Most of this design's stacks have no gap, so charge can cross their interfaces and pin the line-up. The mean barriers are left null, as are those of each stack with no gap."}, "run_times": ["r²SCAN and HSE06 on the channel's crystal in our DFT code (8 atoms): 279 s on 16 vCPUs (AMD EPYC).", "melt, quench and vibrations of the glass with PET-MAD, 6 runs (129 atoms): 2,822 to 3,154 s each on 4 vCPUs (AMD EPYC).", "r²SCAN relaxation of the glass in our DFT code, 5 runs (129 atoms): 83 to 142 s each on 16 vCPUs (AMD EPYC, Intel Xeon).", "levels of the glass in our DFT code, once with HSE06 and twice with dielectric-dependent PBE0, 5 runs (129 atoms): 141 to 441 s each on 16 vCPUs (AMD EPYC, Intel Xeon).", "r²SCAN relaxation of the glass in our DFT code, with no result: 363 s on 16 vCPUs (Intel Xeon).", "melt and quench of the insulator on the channel with PET-MAD, 10 runs (278 atoms): 580 to 1,343 s each on 16 vCPUs (AMD EPYC, Intel Xeon).", "r²SCAN relaxation of the stack in our DFT code, 10 runs (278 atoms): 230 to 910 s each on 16 vCPUs (AMD EPYC, Intel Xeon)."]}